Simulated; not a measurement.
{"formula": "La3CuSiS7", "space_group": "P6_3", "property": "point defect", "of": {"defect": "S vacancy", "site": ["S", "6c", 0.1161, 0.5899, 0.2752]}, "method": {"name": "r²SCAN supercell at one k-point, searched from several starting structures in PBEsol, corrected for its size, and set against HSE06's band edges", "program": "VASP 6.6.1, with our DFT code for the band edges and the permittivity, and pydefect 0.10.1 for the correction", "known_error": "Seven anion vacancies' levels were 0.6 eV from measured ones on average; formation energies were 0.5 eV off for Schottky and Frenkel pairs, nearly all in halides, and a like calculation of neutral oxygen vacancies was 0.8 eV off."}, "notes": ["The remaining notes are on the crystal's structure and ground state.", "r²SCAN puts Cu's and Ag's filled d levels too high, so such a compound's gap is typically 0.6 to 1.1 eV too narrow, and can close."], "caution": "Some of these results are doubtful; see the notes after them.", "structure": {"cell": {"a": 10.358, "c": 5.851}, "sites": [["La", "6c", 0.1233, 0.3568, 0], ["Cu", "2a", 0, 0, 0.0223], ["Si", "2b", "1/3", "2/3", 0.4138], ["S", "2b", "1/3", "2/3", 0.7732], ["S", "6c", 0.0843, 0.2466, 0.5135], ["S", "6c", 0.1161, 0.5899, 0.2752]], "relaxed_in": "r²SCAN", "starting_structure": "a calculated one from the Materials Project"}, "values": {"host_band_gap_eV": 2.67, "stable_charges": [2, 0], "further_charges_may_be_stable": true, "transition_levels": [{"charges": "+2/0", "above_valence_band_eV": 1.31, "below_conduction_band_eV": 1.36}], "formation_energy_with_fermi_level_at_valence_band_top_eV": {"+2": -1.16, "+1": 0.39, "0": 1.46}, "formation_energy_with_fermi_level_in_mid_gap_eV": 1.46, "growth_for_these_energies": {"favours_the_defect": "most", "chemical_potentials_from_elements_at_0_K_eV": {"S": -1.53}, "in_equilibrium_with": ["elemental Si", "solid Cu₄Si from our own calculations", "solid La₂S₃ from the Materials Project"]}, "opposite_growth": {"chemical_potentials_from_elements_at_0_K_eV": {"S": 0.0}, "in_equilibrium_with": ["elemental S"], "adds_to_formation_energy_eV": 1.54}, "capture_of_a_carrier": {"charge_before": 1, "captures": "hole", "zero_phonon_line_eV": 1.56, "relaxation_energy_eV": 1.43, "mean_phonon_energy_meV": 18, "huang_rhys_factor": 78.0, "classical_barrier_to_nonradiative_capture_eV": 0.0, "emission_peak_if_radiative_eV": null, "emission_width_at_300_K_eV": null}}, "ground_state": {"method": "r²SCAN", "program": "our DFT code", "energy_above_hull_meV_per_atom": 0, "magnetic_order": "none"}, "notes_on_the_results": {"notes": ["Charges from +2 to 0 were calculated, in a supercell of 48 atoms whose images lie 10.4 Å apart. There, at one mean-value k-point, away from Γ, VASP relaxed eight defect structures with PBEsol, and then, with r²SCAN, the best at each charge that the defect held. A relaxation stops, often at its first step in the second functional, once it is predicted to gain under 4 meV more in the first or 8 meV in the second, and that gain is counted. One that runs out of steps may have up to 50 meV left. The size correction (after Kumagai and Oba) uses a static permittivity of 14.1 to 15.8 by axis. Of three sites it is on the one that is lowest at a charge of +2, by 0.44 and 0.80 eV in PBEsol. Its other charges were started only there, and on another site its levels may differ.", "Aligned by the mean electrostatic potential, HSE06's valence-band top lies 0.49 eV below r²SCAN's, and its conduction-band bottom 0.14 eV above r²SCAN's, whose gap is 2.04 eV with the supercell's settings. Unless it is said below, a deep level stays put while those edges move, so its depth changes by that edge's shift.", "The level (+2/0) takes more than one electron at once (negative U), and there the charge +1 lies 0.24 eV higher.", "At a charge of +2, one Si atom nearby moves 1.3 Å away from the site, and then has 4 S at 2.08 to 2.29 Å. At a charge of 0, its nearest Si (at first 2.14 Å away) moves about 0.3 Å inwards.", "At a charge of +1 the defect can capture a hole from the valence-band top, which frees 1.56 eV. The atoms then move, by 7.4 amu^½ Å in mass-weighted distance, and give 1.43 eV to phonons, so the emission peaks at 0.13 eV. Of that relaxation, 0.18 eV is the correction for the cell's size, mostly for the ions' polarisation beyond it. The motion and its forces are only those within the cell. By the forces that set off that motion, the phonons' mean energy is 18 meV, and so the Huang–Rhys factor is 78. That makes the band 0.38 eV wide at half its height in the cold, and 0.65 eV at 300 K. The two states' parabolas cross 0.00 eV up, which is the classical barrier to capture without light. Any error in HSE06's gap passes into these energies. This capture is at the level (+2/+1), 1.56 eV above the valence-band top and 1.12 eV below the conduction-band bottom. That isn't among the levels above, since the state at a charge of +1 misses being stable by 0.24 eV where it comes nearest. In that state, with one unpaired electron and 40% of the atoms' spin on one Si, its nearest Si (at first 2.14 Å away) moves about 0.1 Å outwards. Stiff modes rule the phonons' mean energy, so the Huang–Rhys factor is a lower bound. By these energies so much of what the capture frees goes to phonons that it would hardly give light, so its peak and width are only for information. The hole is taken from its band's edge, though by this method it first traps itself in this crystal, by perhaps 0.19 eV, which would lower the zero-phonon line by as much. In our tests in GaN, this method's emission peaks were 0.15 to 0.9 eV too low.", "Much of the conduction-band bottom lies on La, whose 4f levels r²SCAN misplaces, so the defect's levels are less sure than usual. No run was made at a negative charge, since the search stops where PBEsol shows no level of the defect's own for more electrons, so such a state isn't ruled out.", "With the Fermi level less than 0.58 eV above the valence-band top its energy is below zero, so it would form until it had pushed the Fermi level back.", "Only the nearest neighbours are listed, so longer bonds may be left out. HSE06 often makes so wide a gap too narrow, by a few tenths of an eV or, in the widest, by over 2 eV, so levels may lie further from one edge or both than is given, and one just inside the true gap may be missed. The edges' error also passes into the formation energies of charged states, and of those with a shallow or localised carrier."]}, "run_times": {"this_property": ["Our DFT code, r²SCAN single point (24 atoms, 36 k-points): 25 s on 4 vCPUs (AMD EPYC).", "Our DFT code, HSE06 single point with band energies (24 atoms, 36 k-points, bands at 2 k-points): 3.6 min on 32 vCPUs (AMD EPYC).", "Our DFT code, r²SCAN single point with band energies (24 atoms, 45 k-points, bands at 4 k-points): 33 s on 4 vCPUs (AMD EPYC).", "Our DFT code, r²SCAN DFPT Γ-point phonons, permittivity and Born charges with their ground state (24 atoms, 45 k-points, further k-points of its own for the field's response): 2.7 min on 16 vCPUs (AMD EPYC).", "pydefect, finite-size charge corrections, 10 runs: 2 to 4 s each on 4 vCPUs (AMD EPYC), summing to 27 s.", "Its runs, timed or not, include those on the perfect crystal, and any on an element, but not those behind its hull of competing phases."]}}